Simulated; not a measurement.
{"formula": "Hg2SiF8", "space_group": "C2/m", "property": "relaxed structure and formation energy", "method": {"name": "r²SCAN", "program": "our DFT code", "known_error": "On oxides and halides in our tests, it missed measured formation enthalpies by 0.07 eV per atom and volumes by 1% on average. Its competing phases and elements may have used any of our builds. Put on one zero, their energies agreed within 0.13 meV per atom in nine of ten, but about one magnetic run in fifty ended in another state."}, "notes": ["A learned potential took the relaxation's first steps, and DFT finished it. No distortion of lower symmetry was looked for, except any that an order of spins or orbitals brings, so the crystal may be unstable against one.", "The values with spin–orbit coupling rest on a further run, with no atom moved. All the others leave it out. In our tests on six compounds, our DFT code and VASP differed by 0.01 eV per atom on average in the coupling's effect on the formation energy.", "The hull is built from a list of measured and predicted phases of these elements, in the same method. Most of those were relaxed by a learned potential and then loosely by DFT, which in a few left the potential's cell as it was.", "A label such as F1 counts that element's sites, in the structure's order.", "Our list of phases has no other structure of this formula, so none was compared.", "The gap of a halide in r²SCAN is typically 25 to 35% too narrow, by our tests.", "With spin–orbit coupling a gap in r²SCAN is usually too narrow, so it needn't be nearer the real one than the gap without."], "structure": {"cell": {"a": 9.21, "b": 7.149, "c": 4.526, "beta": 99.38}, "sites": [["Hg", "4i", 0.347, 0, 0.1911], ["Si", "2a", 0, 0, 0], ["F", "4i", 0.1197, 0, 0.3266], ["F", "4i", 0.4035, 0, 0.7151], ["F", "8j", 0.1059, 0.1658, 0.8717]], "relaxed_in": "r²SCAN", "before_relaxation": {"source": "a calculated one from the Alexandria database", "space_group": "C2/m", "cell": {"a": 9.335, "b": 7.3, "c": 4.688, "beta": 97.93}, "sites": [["Hg", "4i", 0.3512, 0, 0.199], ["Si", "2a", 0, 0, 0], ["F", "4i", 0.1237, 0, 0.3126], ["F", "4i", 0.4053, 0, 0.7217], ["F", "8j", 0.1027, 0.1638, 0.8632]]}}, "values": {"formation_energy_eV_per_atom": -2.401, "energy_above_hull_meV_per_atom": 31, "cohesive_energy_eV_per_atom": 3.55, "band_gap_eV": 2.5, "gap_is_direct": false, "least_direct_gap_eV": 3.1, "density_g_per_cm3": 6.57, "volume_Å3_per_atom": 13.36, "magnetic_order": "none", "formation_energy_with_spin_orbit_eV_per_atom": -2.389, "band_gap_with_spin_orbit_eV": 2.38, "least_direct_gap_with_spin_orbit_eV": 2.92, "dimensions_of_bonding": 3, "is_polar": false, "nearest_neighbours_Å": {"Si–F": 1.69, "Hg–F": 2.27}, "neighbours": {"Hg": "8 F at 2.27 to 2.72 Å", "Si": "6 F (2 at 1.69 and 4 at 1.70 Å) [SiF₆ octahedron]", "F1": "1 Si at 1.69 Å and 1 Hg at 2.28 Å (Si–F–Hg 105°)", "F2": "3 Hg (1 at 2.27, 1 at 2.30 and 1 at 2.34 Å)", "F3": "1 Si at 1.70 Å and 2 Hg at 2.45 and 2.72 Å"}, "shortest_distances_of_other_pairs_Å": {"Hg–Si": 3.17, "Hg–Hg": 3.54}, "lowest_mixture_of_other_formulas": [{"formula": "HgSiF6", "space_group": "R-3", "share_of_atoms": 0.727, "formation_energy_eV_per_atom": -2.739, "structure_is_by_analogy": true}, {"formula": "HgF2", "space_group": "Fm-3m", "share_of_atoms": 0.273, "formation_energy_eV_per_atom": -1.614, "structure_is_from": "the Materials Project"}], "energy_above_that_mixture_meV_per_atom": 31}, "notes_on_the_results": {"notes": ["Through its 8 F, Hg shares a face with 1 Si, edges with 4 Hg, and corners with 2 Hg and 2 Si. Through its 6 F, Si shares faces with 2 Hg, and corners with 4 Hg.", "The formation energy is relative to solid Hg, diamond Si and F₂ molecules.", "No moments survive from a start with parallel spins.", "The band gap is indirect, from a point near k = (0.6, 0.27, −0.35) to Γ. The least direct gap lies at Γ. Here k is in the reciprocal axes of the conventional cell."]}, "run_times": {"relaxation_and_ground_state": ["The learned potential PET-MAD, first guess at the structure, which DFT may not use (11 atoms): 17 s on 4 vCPUs (AMD EPYC).", "Our DFT code, r²SCAN single point, 2 runs (11 atoms): 6 s (48 k-points) and 13 s (64 k-points, spin-polarised) on 4 vCPUs (Intel Xeon).", "Our DFT code, r²SCAN relaxation (11 atoms, 64 k-points, 9 steps): 19 s on 4 vCPUs (Intel Xeon).", "Our DFT code, r²SCAN relaxation (11 atoms, 256 k-points, 2 steps): 12 s on 16 vCPUs (Intel Xeon).", "Our DFT code, r²SCAN single point with band energies (11 atoms, 64 k-points, bands at 135 k-points): 8 s on 16 vCPUs (Intel Xeon).", "Our DFT code, r²SCAN single point with band energies (11 atoms, 64 k-points, bands at 39 k-points): 7 s on 4 vCPUs (Intel Xeon).", "Our DFT code, r²SCAN+SOC single point with band energies, 2 runs (11 atoms, 48 k-points): 7 s (bands at 13 k-points) and 23 s (with a search for the band edges over many further k-points) on 16 vCPUs (Intel Xeon).", "Together these used 17 vCPU-minutes."]}}